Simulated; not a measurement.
{"formula": "Nb2RuIr", "space_group": "P4/mmm", "property": "plasma frequency and Fermi velocity", "method": {"name": "r²SCAN", "program": "The DFT code and BoltzTraP2 26.3.1", "known_error": "In our tests on 28 metals, its plasma frequencies missed the measured ones by 13% in the median and were mostly too high, most of all in the magnets Fe and FeSn, at 1.7 and 2.6 times the measured."}, "notes": ["BoltzTraP2 interpolated the bands from 294 irreducible k-points. The sums over the Fermi surface are at 300 K, without spin–orbit coupling. The plasma frequency is Drude's, unscreened. All electrons are taken to have one mean free path λ, which isn't calculated. Correlations that make electrons heavier are left out."], "values": {"plasma_frequency_eV": 7.12, "rms_fermi_velocity_1e5_m_per_s": 5.55, "resistivity_times_mean_free_path_1e-16_ohm_m2": 5.68, "lowest_plasma_frequency_eV": 7.0, "highest_plasma_frequency_eV": 7.36, "resistivity_times_mean_free_path_along_best_axis_1e-16_ohm_m2": 5.52, "resistivity_times_mean_free_path_along_worst_axis_1e-16_ohm_m2": 5.76}, "structure": {"cell": {"a": 4.142, "c": 3.693}, "sites": [["Nb", "2e", 0, 0.5, 0.5], ["Ru", "1a", 0, 0, 0], ["Ir", "1c", 0.5, 0.5, 0]], "relaxed_in": "r²SCAN", "starting_structure": "a calculated one from the Alexandria database"}, "ground_state": {"method": "r²SCAN", "program": "dft", "energy_above_hull_meV_per_atom": 83, "magnetic_order": "none"}, "notes_on_the_results": {"notes": ["The plasma frequency is 7.00 eV in the ab plane and 7.36 along c, with a root mean square of 7.12. On their own k-mesh, these sums have 1.00 states per eV and atom at the Fermi level.", "The resistivity times λ is 5.76 × 10⁻¹⁶ Ω m² in the ab plane and 5.52 along c, with a harmonic mean of 5.68."]}, "run_times": {"this_property": ["r²SCAN single point with band energies, 3 runs (4 atoms, 686 k-points): from 7 s (bands at 294 k-points) to 11 s (bands at 320 k-points) on 4 vCPUs (AMD EPYC), summing to 27 s.", "BoltzTraP2, band interpolation and Boltzmann transport, 2 runs (4 atoms, 6 bands): 13 s (120 irreducible k-points) and 15 s (294 irreducible k-points) on 4 vCPUs (AMD EPYC).", "Together these used 3.7 vCPU-minutes."]}}